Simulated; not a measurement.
{"formula": "C8H15F6N2P", "space_group": "P2_1/m", "property": "refractive index and optical absorption", "method": {"name": "r²SCAN+rVV10 by independent particles, moved to HSE06's gap, without excitons, local fields, phonons or spin–orbit coupling", "program": "dft", "known_error": "In our tests on three crystals of molecules or rare-gas atoms the refractive index was 6 to 9% too high, partly because their relaxed cells are denser than the measured ones."}, "notes": ["The onsets rest on HSE06's gap, which is too narrow in such crystals, and leave out excitons, which lower a real edge and so take back much of that error, or reverse it. In our two tests, that gap lay 0.3 and 0.4 eV above the measured edge of absorption.", "Coordinates of k are in the reciprocal axes of the conventional cell.", "The remaining notes are on the crystal's structure and ground state.", "In a crystal of molecules, the gap in r²SCAN+rVV10 was typically 35 to 45% narrower than by G₀W₀ in our tests."], "values": {"refractive_index_at_long_wavelengths": 1.53, "electronic_permittivity": 2.33, "refractive_index_at_589_nm": 1.54, "refractive_index_at_589_nm_by_polarisation": {"along b": 1.46, "at 34° from a": 1.56, "at 19° from c": 1.6}, "birefringence_at_long_wavelengths": 0.127, "birefringence_at_589_nm": 0.137, "abbe_number": 56, "onset_of_direct_absorption_at_1_per_μm_eV": 6.4, "onset_above_band_gap_eV": 0.0, "onset_of_direct_absorption_at_10_per_μm_eV": 6.41, "direct_absorption_at_589_nm_per_μm": 0, "efficiency_of_an_ideal_solar_cell_0.5_μm_thick_by_direct_absorption_percent": 0.0}, "structure": {"cell": {"a": 7.916, "b": 8.273, "c": 8.987, "beta": 104.5}, "sites": [["C", "2e", -0.0022, 0.25, 0.3479], ["C", "2e", 0.188, 0.25, 0.4378], ["C", "2e", 0.2406, 0.25, 0.1725], ["C", "2e", 0.3674, 0.25, 0.9474], ["C", "2e", 0.478, 0.25, 0.3623], ["C", "2e", 0.5276, 0.25, 0.228], ["C", "4f", 0.2308, 0.0987, 0.5368], ["H", "2e", 0.1068, 0.25, 0.1073], ["H", "2e", 0.2308, 0.25, 0.8855], ["H", "2e", 0.5553, 0.25, 0.4794], ["H", "2e", 0.6541, 0.25, 0.204], ["H", "2e", 0.9176, 0.25, 0.43], ["H", "4f", 0.0335, 0.6425, 0.7243], ["H", "4f", 0.1488, 0.0975, 0.6181], ["H", "4f", 0.2046, -0.0099, 0.4665], ["H", "4f", 0.3671, 0.098, 0.6022], ["H", "4f", 0.4326, 0.1431, 0.9181], ["P", "2e", 0.8084, 0.25, 0.8229], ["N", "2e", 0.2985, 0.25, 0.3252], ["N", "2e", 0.3772, 0.25, 0.1114], ["F", "2e", 0.8333, 0.25, 0.6489], ["F", "2e", 0.7841, 0.25, -0.0038], ["F", "4f", 0.0435, 0.6118, 0.1307], ["F", "4f", 0.34, 0.6118, 0.2258]], "relaxed_in": "r²SCAN+rVV10", "starting_structure": "a measured one from the Crystallography Open Database"}, "ground_state": {"method": "r²SCAN+rVV10", "program": "dft", "energy_above_hull_meV_per_atom": 101, "magnetic_order": "none"}, "notes_on_the_results": {"notes": ["Every transition is moved up by 0.96 eV, which makes the least direct gap 6.40 eV, as in HSE06. That is also its band gap.", "The transition across r²SCAN+rVV10's least direct gap, at the zone-boundary point k = (0, 0, 0.5), is allowed: its Kane energy 2|p|²/m is 1.29 eV, as a mean over polarisations.", "Some polarisation reaches 1 per μm at 6.40 eV, and at 6.51 eV all of them do, a spread of 0.11 eV. The first polarisation lies nearly perpendicular to the bc plane and the last along b, 90° apart.", "Up to 13 eV, the mean ε₂, smoothed by 0.1 eV, has peaks of 2.0 at 6.6 eV, 1.7 at 7.0 eV and 2.4 at 7.4 eV.", "The remaining notes are on the crystal's structure and ground state.", "Its volume ends 7% smaller than in the measured structure from which it began. The calculation leaves out thermal and zero-point expansion."]}, "run_times": {"this_property": ["HSE06 single point with band energies (64 atoms, 12 k-points, bands at 6 k-points): 42 s on 16 vCPUs (Intel Xeon).", "r²SCAN+rVV10 single point with independent-particle optics (64 atoms, 36 k-points, 249 bands, k·p interpolation between the k-points): 74 s on 16 vCPUs (Intel Xeon).", "r²SCAN+rVV10 single point with independent-particle optics (64 atoms, 36 k-points, 1 k-point for the optics, 100 empty bands): 26 s on 16 vCPUs (AMD EPYC).", "Together these used 38 vCPU-minutes."]}}